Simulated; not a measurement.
{"formula": "Ba5In2Ga", "space_group": "Pbam", "property": "relaxed structure and formation energy", "method": {"name": "r²SCAN", "program": "dft", "known_error": "On alloys and other crystals with few anions or none in our tests, it missed measured formation enthalpies by 0.05 eV per atom and volumes by 1.5% on average. Its competing phases and elements may have used any of our builds. Put on one zero, their energies agreed within 0.13 meV per atom in nine of ten, but about one magnetic run in fifty ended in another state."}, "notes": ["The hull is built from a list of measured and predicted phases of these elements, in the same method. Most of those were relaxed by a learned potential and then loosely by DFT, which in a few left the potential's cell as it was.", "The states at the Fermi level are averaged over about 0.1 eV.", "A label such as Ba1 counts that element's sites, in the structure's order.", "The formation energy is relative to bcc Ba, tetragonal In and α-Ga.", "Our list of phases has no other structure of this formula, so none was compared."], "caution": "Some of these results are doubtful; see the notes after them.", "structure": {"cell": {"a": 7.719, "b": 14.384, "c": 6.028}, "sites": [["Ba", "2a", 0, 0, 0], ["Ba", "4g", 0.1574, 0.2878, 0], ["Ba", "4h", 0.1529, 0.6043, 0.5], ["In", "4h", 0.1169, 0.8659, 0.5], ["Ga", "2c", 0, 0.5, 0]], "relaxed_in": "r²SCAN", "before_relaxation": {"source": "a calculated one from the Alexandria database", "space_group": "Pbam", "cell": {"a": 7.68, "b": 14.564, "c": 6.041}, "sites": [["Ba", "2a", 0, 0, 0], ["Ba", "4g", 0.1548, 0.2872, 0], ["Ba", "4h", 0.1548, 0.6061, 0.5], ["In", "4h", 0.1282, 0.8702, 0.5], ["Ga", "2c", 0, 0.5, 0]]}}, "values": {"formation_energy_eV_per_atom": -0.382, "energy_above_hull_meV_per_atom": 69, "cohesive_energy_eV_per_atom": 2.61, "band_gap_eV": 0.0, "states_at_fermi_level_per_eV_per_atom": 0.73, "unenhanced_sommerfeld_coefficient_mJ_per_K2_per_mol_of_atoms": 1.73, "density_g_per_cm3": 4.89, "volume_Å3_per_atom": 41.83, "magnetic_order": "antiferromagnetic", "kind_of_order_is_decided_in_this_method": false, "net_moment_μB_per_formula_unit": 0.0, "dimensions_of_bonding": 3, "is_polar": false, "nearest_neighbours_Å": {"Ba–Ga": 3.29, "Ba–In": 3.61}, "neighbours": {"Ba1": "4 In at 3.69 Å, 2 Ga at 3.86 Å and 8 Ba (2 at 4.04, 4 at 4.30 and 2 at 4.31 Å)", "Ba2": "1 Ga at 3.29 Å, 4 In (2 at 3.66 and 2 at 4.30 Å) and 8 Ba at 4.01 to 4.31 Å", "Ba3": "2 Ga at 3.57 Å, 4 In at 3.61 to 4.16 Å and 7 Ba at 3.82 to 4.30 Å", "In": "10 Ba at 3.61 to 4.30 Å and 1 In at 4.26 Å", "Ga": "8 Ba (2 at 3.29, 4 at 3.57 and 2 at 3.86 Å) [cube]"}, "lowest_mixture_of_other_formulas": [{"formula": "Ba28In11", "space_group": "Imm2", "share_of_atoms": 0.533, "formation_energy_eV_per_atom": -0.395, "structure_is_by_analogy": true}, {"formula": "Ba8Ga7", "space_group": "P2_13", "share_of_atoms": 0.268, "formation_energy_eV_per_atom": -0.468, "structure_is_from": "the Materials Project"}, {"formula": "BaIn", "space_group": "Cmcm", "share_of_atoms": 0.2, "formation_energy_eV_per_atom": -0.579, "structure_is_from": "the Materials Project"}], "energy_above_that_mixture_meV_per_atom": 69}, "notes_on_the_results": {"notes": ["DFT reaches this structure both by itself and after a learned potential has taken the relaxation's first steps. No distortion of lower symmetry was looked for, except any that an order of spins or orbitals brings, so the crystal may be unstable against one.", "The magnetic order is undecided, since the lowest states are too close to rank with confidence. DFT often gives a metal weak moments that the real one lacks, so this one's may not be real.", "In its magnetic order, a distortion shifts atoms by up to 0.04 Å, which is averaged out in the structure that is given."]}, "run_times": {"relaxation_and_ground_state": ["The learned potential PET-MAD, first guess at the structure, which DFT may not use (16 atoms): 21 s on 4 vCPUs (AMD EPYC).", "r²SCAN single point, 2 runs (16 atoms, 18 k-points, spin-polarised): 46 to 49 s each on 4 vCPUs (AMD EPYC).", "r²SCAN single point, 16 runs (light settings): from 7 s (16 atoms, 105 k-points) to 99 s (32 atoms, 40 k-points, spin-polarised) on 16 vCPUs, summing to 10 min.", "r²SCAN relaxation, 6 runs (spin-polarised): from 45 s (16 atoms, 24 k-points, 5 steps) to 4.2 min (32 atoms, 64 k-points, 6 steps) on 16 vCPUs, summing to 10 min.", "r²SCAN single point with band energies (32 atoms, 64 k-points, bands at 54 k-points, spin-polarised): 3.2 min on 16 vCPUs (AMD EPYC).", "Together these used 6.4 vCPU-hours."]}}